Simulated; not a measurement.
{"formula": "Ni5Pt6Al", "space_group": "C2/m", "property": "magnetic ground state among collinear orders", "method": {"name": "r²SCAN", "program": "dft", "known_error": "On metals of V to Ni other than oxides and halides in our tests, it told rightly whether a magnet has a net moment or is an antiferromagnet in 82 of 96, made strong magnets' net moments 14% too large on average, and gave moments to 13 of 22 that have no magnetic order. Its competing phases and elements may have used any of our builds. Put on one zero, their energies agreed within 0.13 meV per atom in nine of ten, but about one magnetic run in fifty ended in another state."}, "notes": ["The moments are spins alone, and a site's is that within a sphere whose radius is about 0.4 of its atom's shortest bond.", "A label such as Ni1 counts that element's sites, in the structure's order.", "The values with spin–orbit coupling rest on a further run, with no atom moved and the spins started along c. All the others leave it out.", "Moments that are too large can reverse the polarisation's sign, as they do in iron.", "In our tests r²SCAN made most magnetic metals' net moments too large, a few by over half. A weak moment can be several times too large, and even a large one may not be real."], "caution": "Some of these results are doubtful; see the notes after them.", "values": {"magnetic_order": "ferromagnetic", "kind_of_order_is_decided_in_this_method": true, "net_moment_μB_per_formula_unit": 5.99, "magnetisation_T": 0.44, "site_moments_μB": {"Ni1": 0.98, "Ni2": 0.91, "Ni3": 0.95, "Pt1": 0.25, "Pt2": 0.29}, "spin_polarisation_at_fermi_level_percent": -55, "with_spin_orbit": {"sizes_of_spin_moments_μB": {"Ni": 0.92, "Pt": 0.27}, "net_spin_moment_μB_per_formula_unit": 5.82}, "without_it_on_the_same_k_points": {"sizes_of_spin_moments_μB": {"Ni": 0.94, "Pt": 0.28}, "net_spin_moment_μB_per_formula_unit": 6.0}, "list_of_orders": [{"order": "parallel spins", "energy_meV_per_magnetic_atom": 0}, {"order": "spins opposed in none of the Ni2–Ni3 pairs at 2.70 Å, none at 2.73 Å, none of the Ni1–Ni2 pairs at 2.75 Å and half at 3.55 Å", "energy_meV_per_magnetic_atom": 21}, {"order": "spins opposed in all of the Ni2–Ni3 pairs at 2.70 Å, all at 2.73 Å, all of the Ni1–Ni2 pairs at 2.75 Å and all at 3.55 Å", "energy_meV_per_magnetic_atom": 28}]}, "structure": {"cell": {"a": 13.027, "b": 5.47, "c": 4.488, "beta": 94.59}, "sites": [["Ni", "2a", 0, 0, 0], ["Ni", "4i", 0.167, 0, 0.6637], ["Ni", "4i", 0.3329, 0, 0.3385], ["Pt", "4h", 0, 0.2499, 0.5], ["Pt", "8j", 0.1661, 0.2492, 0.1626], ["Al", "2b", 0, 0.5, 0]], "relaxed_in": "r²SCAN", "starting_structure": "a calculated one from the Alexandria database"}, "ground_state": {"method": "r²SCAN", "program": "dft", "energy_above_hull_meV_per_atom": 5}, "notes_on_the_results": {"notes": ["By their coarse meshes of k-points, the list's energies can be several meV off.", "The polarisation is averaged over about 0.1 eV, and is negative since it favours the minority spin.", "This is the lowest state found from 29 collinear starts. The list's distances and energies, per Ni, are from rougher runs with fewer k-points, on the structure relaxed from parallel spins. With the two compared states relaxed and with the full k-points, the best other state of short period (spins opposed in all of the Ni2–Ni3 pairs at 2.70 Å, all at 2.73 Å, all of Ni1–Ni2 at 2.75 Å and all at 3.55 Å) lies 26 meV per Ni higher. An order that turns over less often, as with two layers up and two down, or unevenly, as with one spin in four, lies closer to parallel spins, at +21 meV per Ni in the rougher runs, but isn't counted as the best other state. The list leaves out further states, from +32 up."]}}